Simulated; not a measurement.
{"formula": "RbK2NaI4", "space_group": "P2/m", "property": "orbital make-up of the electronic states", "method": {"name": "r²SCAN+rVV10, with Löwdin's projections of the states", "program": "our DFT code", "known_error": "In our tests on 61 crystals, our DFT code and VASP agreed within 0.05 eV on a centre and 1 point on a share nine times in ten, but another choice of orbitals often changes a share by 10 to 60% of itself, and typically moves a centre by 0.1 eV, or by 0.3 for an early metal's d and 0.7 for a metal's p."}, "notes": ["Our DFT code projects the states on free atoms' orbitals, made orthogonal by Löwdin's method, and our own script averages over energy, so counts and shares are approximate.", "A shell's centre is the mean energy of the middle 80% of its filled states, over all its element's atoms, and its marks are the means around their 10% and 90% points. Its count includes its share of the bonds, so a formally empty shell has one too.", "Energies are from the valence-band top, and states are counted down to −17 eV. A shell may have gaps between its marks, so its centre is a mean and needn't be a level. Weight in a distant band can pull a mark far out, and the centre too.", "The shares of the highest filled and the lowest empty state are means over any states that are degenerate with them. Those within 0.3 eV can differ, since a flatter band nearby can outweigh that state.", "These states are calculated without spin–orbit coupling, which would split I 5p and Rb 4p.", "The remaining notes are on the crystal's structure and ground state.", "The gap of a halide in r²SCAN+rVV10 is typically 25 to 35% too narrow, by our tests.", "With spin–orbit coupling a gap in r²SCAN+rVV10 is usually too narrow, so it needn't be nearer the real one than the gap without."], "caution": "Some of these results are doubtful; see the notes after them.", "structure": {"cell": {"a": 8.493, "b": 4.904, "c": 8.552, "beta": 109.3}, "sites": [["Rb", "1a", 0, 0, 0], ["K", "1e", 0.5, 0.5, 0], ["K", "1g", 0.5, 0, 0.5], ["Na", "1f", 0, 0.5, 0.5], ["I", "2m", 0.238, 0, 0.7304], ["I", "2n", 0.2489, 0.5, 0.2675]], "relaxed_in": "r²SCAN+rVV10", "starting_structure": "a calculated one from the Alexandria database"}, "values": {"filled_shells": {"Rb 4p": {"electrons_per_atom": 6.0, "centre_eV": -9.27, "lower_mark_eV": -9.5, "upper_mark_eV": -9.2}, "K 3p": {"electrons_per_atom": 6.0, "centre_eV": -12.35, "lower_mark_eV": -12.6, "upper_mark_eV": -12.1}, "I 5p": {"electrons_per_atom": 5.7, "centre_eV": -0.62, "lower_mark_eV": -1.2, "upper_mark_eV": -0.2}}, "shares_within_0.3_eV_of_the_valence_band_top_percent": {"I 5p": 99, "the rest": 1}, "shares_within_0.3_eV_of_the_conduction_band_bottom_percent": {"I 5p": 3, "the rest": 97}, "shares_of_the_highest_filled_state_percent": {"I 5p": 99, "the rest": 1}, "shares_of_the_lowest_empty_state_percent": {"the rest": 100}}, "ground_state": {"method": "r²SCAN+rVV10", "program": "our DFT code", "energy_above_hull_meV_per_atom": 22, "magnetic_order": "none"}, "notes_on_the_results": {"notes": ["The highest energy at which Rb 4p holds most of the states is −9.16 eV, and the next band begins 7.55 eV above that. The highest energy at which K 3p holds most of the states is −12.06 eV, and the next band begins 1.10 eV above that.", "The rest of the states lies in shells that aren't named, such as most elements' outer s, or in no orbital, as between the atoms. At the conduction-band bottom it is so large that the named shells are a poor description. Most metals' empty p shells aren't projected on, so their neighbours' counts and shares take in part of that weight."]}, "run_times": {"this_property": ["Our DFT code, r²SCAN+rVV10 single point with density of states (8 atoms, 45 k-points, 588-point k-mesh for the density of states): 19 s on 16 vCPUs (Intel Xeon)."]}}